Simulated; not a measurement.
{"formula": "K2CuAsCl6", "space_group": "C2", "property": "effective masses", "method": {"name": "r²SCAN+rVV10 without spin–orbit coupling or phonons, as the bare bands' conductivity masses, averaged over each edge's carriers at 300 K", "program": "The DFT code and BoltzTraP2 26.3.1"}, "notes": ["A carrier's mass is the harmonic mean over directions.", "The distance to the next band is the least at one k-point, among the states within 0.1 eV of the edge.", "Coordinates of k are in the reciprocal axes of the conventional cell.", "The remaining notes are on the crystal's structure and ground state.", "r²SCAN binds monovalent Cu in halides too weakly against divalent Cu and the metal, by 0.3 to 0.5 eV for each Cu atom in our tests against measurement. So it makes the real CuCl, CuBr and CuI unstable, and halides with less Cu too stable.", "r²SCAN+rVV10 puts Cu's and Ag's filled d levels too high, so such a compound's gap is typically 1 to 2 eV too narrow, and can close."], "caution": "Some of these results are doubtful; see the notes after them.", "values": {"electron_mass_mₑ": 0.53, "electron_masses_by_direction_mₑ": {"at 21° from [101]": 0.31, "along b": 0.73, "at 8° from [10−1]": 0.96}, "electron_density_of_states_mass_mₑ": 0.59, "effective_density_of_conduction_states_at_300_K_per_cm3": 1.1e+19, "conduction_bottom_at": "zone-boundary point k = (1, 0, −0.5)", "distance_to_the_next_conduction_band_eV": 1.44, "hole_mass_mₑ": 1.3, "hole_masses_by_direction_mₑ": {"at 13° from c": 0.87, "along b": 1.4, "at 13° from the normal to the bc plane": 1.9}, "hole_density_of_states_mass_mₑ": 1.3, "effective_density_of_valence_states_at_300_K_per_cm3": 3.5e+19, "valence_top_at": "zone-boundary point k = (1, 0, 0)", "distance_to_the_next_valence_band_eV": 0.53}, "structure": {"cell": {"a": 11.571, "b": 7.213, "c": 7.515, "beta": 127.89}, "sites": [["K", "4c", 0.2463, 0, 0.7559], ["Cu", "2a", 0, 0.065, 0], ["As", "2b", 0, 0.4942, 0.5], ["Cl", "4c", 0.039, 0.7237, 0.3183], ["Cl", "4c", 0.0465, 0.2354, 0.299], ["Cl", "4c", 0.2322, 0.9606, 0.16]], "relaxed_in": "r²SCAN+rVV10", "starting_structure": "a calculated one from the Alexandria database"}, "ground_state": {"method": "r²SCAN+rVV10", "program": "dft", "energy_above_hull_meV_per_atom": 23, "magnetic_order": "none"}, "notes_on_the_results": {"notes": ["The gap of these bands, 1.18 eV, is well under HSE06's with spin–orbit coupling, 2.12, so their edges may be other states than the real ones, or have other shapes.", "The remaining notes are on the crystal's structure and ground state.", "The crystal's relaxation began in space group P1 with 10 atoms in the primitive cell, and ended within 0.03 Å of the higher symmetry of space group C2."], "on_the_method": {"known_error": "These bands' gap is far from HSE06's, which our tests don't cover, and a light band's mass can then be off by a factor of two or more."}}, "run_times": {"this_property": ["r²SCAN+rVV10 single point with band energies, 5 runs (10 atoms, 48 k-points): from 7 s (bands at 112 k-points) to 33 s (bands at 320 k-points) on 16 vCPUs, summing to 86 s.", "BoltzTraP2, band interpolation and Boltzmann transport (10 atoms, 3 bands, 643 irreducible k-points): 8 s on 4 vCPUs (AMD EPYC).", "Together these used 23 vCPU-minutes."]}}